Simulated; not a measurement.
{"formula": "Lu2Si2O7", "space_group": "P2_1/c", "property": "Seebeck coefficient against doping and temperature", "of": {"carriers": "holes"}, "method": {"name": "Boltzmann equation at a constant relaxation time, on HSE06's bands with spin–orbit coupling, as our own script fitted them to its levels and r²SCAN's", "program": "The DFT code and BoltzTraP2 26.3.1", "known_error": "In our only tests with gaps over 1 eV in r²SCAN, on three oxides and TiCoSb, whose gaps reach 2.2 eV, it fell short of all 14 measured coefficients, typically by a third."}, "notes": ["BoltzTraP2 interpolated the bands from 153 k-points that symmetry leaves distinct, and misses further points near the edges by about 1 meV.", "Each mass is that of one parabolic band with as many holes and the same conductivity or Seebeck coefficient.", "The values without an axis are for grains of all orientations side by side. In so low a symmetry the axes are the conductivity's principal ones, which are found anew at each doping and temperature.", "While one sign of carrier conducts, the coefficient depends on how the relaxation time changes with energy, and not on its length. The second set of values has scattering in proportion to the density of states, which in doped crystals missed measurements by more, nearly always falling short, and sometimes had the wrong sign.", "Doping only moves the Fermi level in the static crystal's bands, which is crude at 10²¹ per cm³. Phonon drag and polarons are left out, and whether the crystal can be so doped or so heated isn't calculated.", "The remaining notes are on the crystal's structure and ground state.", "The gap in r²SCAN is typically 20 to 30% too narrow, by our tests."], "caution": "Some of these results are doubtful; see the notes after them.", "structure": {"cell": {"a": 4.703, "b": 10.629, "c": 5.492, "beta": 96.25}, "sites": [["Lu", "4e", 0.3912, 0.1512, 0.5925], ["Si", "4e", 0.1396, 0.613, 0.3534], ["O", "2a", 0, 0, 0], ["O", "4e", 0.1198, 0.2045, 0.2567], ["O", "4e", 0.2958, 0.5504, 0.1301], ["O", "4e", 0.3779, 0.684, 0.5412]], "relaxed_in": "r²SCAN", "starting_structure": "a calculated one from the Open Quantum Materials Database"}, "values": {"net_doping_per_cm3": [1e+18, 1e+19, 1e+20, 1e+21], "seebeck_coefficient_microvolt_per_K": {"300 K": [691, 493, 298, 119], "600 K": [778, 580, 382, 191], "900 K": [828, 630, 432, 237]}, "seebeck_coefficient_with_scattering_by_density_of_states_microvolt_per_K": {"300 K": [606, 408, 219, 60], "600 K": [711, 512, 316, 128], "900 K": [769, 571, 373, 180]}, "seebeck_coefficient_by_axis_microvolt_per_K": {"best conducting": {"300 K": [701, 502, 307, 128], "600 K": [782, 583, 386, 192], "900 K": [825, 626, 428, 232]}, "second": {"300 K": [683, 485, 290, 106], "600 K": [773, 574, 377, 188], "900 K": [833, 635, 437, 245]}, "third": {"300 K": [674, 476, 282, 110], "600 K": [772, 574, 376, 188], "900 K": [833, 635, 437, 245]}}, "conductivity_over_relaxation_time_1e18_per_ohm_m_s": {"300 K": [0.01, 0.1, 0.99, 8.2], "600 K": [0.0063, 0.063, 0.62, 5.5], "900 K": [0.0043, 0.043, 0.43, 3.9]}, "conductivity_over_relaxation_time_by_axis_1e18_per_ohm_m_s": {"best conducting": {"300 K": [0.016, 0.16, 1.6, 14], "600 K": [0.011, 0.11, 1.1, 9.6], "900 K": [0.0075, 0.074, 0.74, 6.8]}, "second": {"300 K": [0.0083, 0.083, 0.81, 6.4], "600 K": [0.0049, 0.049, 0.48, 4.1], "900 K": [0.0033, 0.033, 0.33, 3.0]}, "third": {"300 K": [0.0057, 0.057, 0.55, 4.1], "600 K": [0.0032, 0.032, 0.32, 2.7], "900 K": [0.0022, 0.022, 0.22, 2.0]}}, "fermi_level_below_the_valence_band_top_eV": {"300 K": [-0.14, -0.08, -0.02, 0.06], "600 K": [-0.35, -0.23, -0.11, 0.02], "900 K": [-0.59, -0.41, -0.23, -0.05]}, "conductivity_mass_in_electron_masses": {"300 K": [2.8, 2.8, 2.8, 3.4], "600 K": [4.5, 4.5, 4.5, 5.1], "900 K": [6.5, 6.5, 6.6, 7.1]}, "seebeck_mass_in_electron_masses": {"300 K": [4.6, 4.6, 4.6, 4.5], "600 K": [4.5, 4.5, 4.5, 4.4], "900 K": [4.5, 4.5, 4.5, 4.4]}, "highest_power_factor_over_relaxation_time_1e10_W_per_m_K2_s": {"300 K": 13, "600 K": 20, "900 K": 22}, "doping_at_that_power_factor_per_cm3": {"300 K": 5e+20, "600 K": 1e+21, "900 K": 1e+21}, "seebeck_coefficient_at_that_power_factor_microvolt_per_K": {"300 K": 169, "600 K": 191, "900 K": 237}, "gap_of_these_bands_eV": 6.69}, "ground_state": {"method": "r²SCAN", "program": "dft", "energy_above_hull_meV_per_atom": 0, "magnetic_order": "none"}, "notes_on_the_results": {"notes": ["The bands are r²SCAN's, corrected by a fit to HSE06's own levels at 52 k-points. Near the edges the fit misses a point that is left out of it by about 17 meV, on average.", "The bands have a gap of 6.69 eV, against a gap of 5.40 eV in r²SCAN with spin–orbit coupling.", "Within 0.3 eV of their top, the valence bands have maxima at the zone-boundary point k = (0.5, 0, 0) (one valley), at Γ (one valley, 0.01 eV lower), at the zone-boundary point k = (0.5, 0, 0) (one valley, 0.04 eV lower), at the zone-boundary point k = (0, 0.5, 0) (one valley, 0.08 eV lower) and further off at other points. Here k is in the reciprocal axes of the conventional cell. Near the valence band's top the fit misses one of HSE06's own levels by 47 meV, so a valley there may be only the fit's, and the holes' masses and coefficients may be well off. Valleys with a barrier of under 15 meV between them count as one.", "The highest power factor is sought among the dopings of 10¹⁷ to 10²¹ per cm³ that give the coefficient the carriers' own sign, and leave the Fermi level within 0.5 eV of the gap. At 600 and 900 K it is still rising at one of those limits."]}, "run_times": {"this_property": ["r²SCAN+SOC single point with band energies, 5 runs (22 atoms, 40 k-points): from 12 s (bands at 10 k-points) to 48 s (bands at 44 k-points) on 16 vCPUs (AMD EPYC), summing to 2.9 min.", "Gaussian-process model of a hybrid's correction to the bands, 4 runs: 1 to 2 s each on 4 vCPUs (AMD EPYC), summing to 5 s.", "HSE06+SOC single point with band energies, 6 runs (22 atoms, 18 k-points, light settings): from 63 s (bands at 9 k-points) to 1.9 min (bands at 6 k-points) on 32 vCPUs (AMD EPYC), summing to 8.2 min.", "BoltzTraP2, band interpolation and Boltzmann transport (22 atoms, 18 bands, 153 irreducible k-points): 5 s on 4 vCPUs (AMD EPYC).", "BoltzTraP2, band interpolation and search for valleys (22 atoms, 18 bands, 153 irreducible k-points): 3 s on 4 vCPUs (AMD EPYC).", "Together these used 5.2 vCPU-hours."]}}